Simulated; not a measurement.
{"formula": "CuGaO2", "space_group": "I-42d", "property": "orbital make-up of the electronic states", "method": {"name": "r²SCAN, with Löwdin's projections of the states", "program": "our DFT code", "known_error": "In our tests on 61 crystals, our DFT code and VASP agreed within 0.05 eV on a centre and 1 point on a share nine times in ten, but another choice of orbitals often changes a share by 10 to 60% of itself, and typically moves a centre by 0.1 eV, or by 0.3 for an early metal's d and 0.7 for a metal's p."}, "notes": ["Our DFT code projects the states on free atoms' orbitals, made orthogonal by Löwdin's method, and our own script averages over energy, so counts and shares are approximate.", "A shell's centre is the mean energy of the middle 80% of its filled states, over all its element's atoms, and its marks are the means around their 10% and 90% points. Its count includes its share of the bonds, so a formally empty shell has one too.", "What a shell has below the lowest energy that is counted, as in the 2s bands of N, O and F, is left out, so its count can be short.", "Energies are from the Fermi level, and states are counted down to −12 eV, or −17 for Ga 4s. A shell may have gaps between its marks, so its centre is a mean and needn't be a level. Weight in a distant band can pull a mark far out, and the centre too.", "Densities of states are of both spins, and are converged to about 5%, except beside narrow peaks and in dips. Those at the Fermi level are averaged over about 0.1 eV, so beside a steep edge they take in its tail.", "The rest of the states lies in shells that aren't named, such as most elements' outer s, or in no orbital, as between the atoms. Most metals' empty p shells aren't projected on, so their neighbours' counts and shares take in part of that weight.", "The remaining notes are on the crystal's structure and ground state.", "r²SCAN binds monovalent Cu in oxides too weakly against divalent Cu and the metal, by about 0.1 eV for each Cu atom in our test against measurement. So it makes Cu₂O unstable against CuO and Cu, though the real one is stable.", "r²SCAN puts Cu's and Ag's filled d levels too high, so such a compound's gap is typically 0.8 to 1.5 eV too narrow, and can close."], "caution": "Some of these results are doubtful; see the notes after them.", "values": {"filled_shells": {"Cu 3d": {"electrons_per_atom": 9.8, "centre_eV": -0.84, "lower_mark_eV": -2.4, "upper_mark_eV": -0.3}, "Ga 4s": {"electrons_per_atom": 0.5, "centre_eV": -8.4, "lower_mark_eV": -9.3, "upper_mark_eV": -5.3}, "Ga 4p": {"electrons_per_atom": 0.8, "centre_eV": -6.25, "lower_mark_eV": -8.0, "upper_mark_eV": -2.5}, "O 2p": {"electrons_per_atom": 5.0, "centre_eV": -5.59, "lower_mark_eV": -8.0, "upper_mark_eV": -3.6}}, "states_at_the_fermi_level_per_eV_per_atom": 0.18, "mean_states_per_eV_per_atom_in_ranges_from_the_fermi_level": {"−1.5 to 0 eV": 1.67, "−0.3 to 0 eV": 1.22, "0 to 0.3 eV": 0.045, "0 to 1.5 eV": 0.05}, "shares_at_the_fermi_level_percent": {"Cu 3d": 80, "O 2p": 15, "Ga 4p": 1, "Ga 4s": 1, "the rest": 3}, "states_at_the_fermi_level_per_eV_per_atom_of_its_element": {"Cu 3d": 0.57, "Ga 4s": 0.005, "Ga 4p": 0.008, "O 2p": 0.055}}, "structure": {"cell": {"a": 4.644, "c": 8.699}, "sites": [["Cu", "4a", 0, 0, 0], ["Ga", "4b", 0, 0, 0.5], ["O", "8d", 0.2946, 0.25, 0.125]], "relaxed_in": "r²SCAN", "starting_structure": "a calculated one from the Open Quantum Materials Database"}, "ground_state": {"method": "r²SCAN", "program": "our DFT code", "energy_above_hull_meV_per_atom": 176, "magnetic_order": "none"}, "notes_on_the_results": {"notes": ["Averaged over about 0.1 eV, the curve that gives the ranges' means has 0.313 at its own Fermi level, so the figures at the Fermi level depend much on how the states are smeared and sampled.", "Within 1.5 eV of the Fermi level the density of states, per eV and atom and averaged over about 0.1 eV, is highest (3.60) at −1.05 eV. It stays above half of that from −1.23 to −0.78 eV. Unaveraged, it is under 0.002, as in a gap or a very light band, from about −4.32 to −1.37 eV.", "The remaining notes are on the crystal's structure and ground state.", "The crystal lies 176 meV per atom above another structure of this formula, one from the Materials Project in space group R-3m."]}, "run_times": {"this_property": ["Our DFT code, r²SCAN single point with density of states (8 atoms, 9×9×9 k-mesh, 16×16×16 k-mesh for the density of states): 18 s on 16 vCPUs (AMD EPYC)."]}}